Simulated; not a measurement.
{"step": "CHCHNH* → CHCHN* + H*", "face": "Ni₂Al₃(10-11)", "about": "Part of a network of reactions for the thermal atomic layer deposition of Ni2Al3 on itself. The slab was cut from the crystal at rev-vdW-DF2's lattice (a = 4.023, c = 4.895 Å), and is 8.5 Å thick, with its lowest 56% of atoms held and Al outermost. In rev-vdW-DF2 it had the lowest surface energy of 27 endings of 9 low-index faces that aren't polar, each in its smallest cell, at chemical potentials midway between those of the film's equilibria with its two neighbouring solids. In rev-vdW-DF2's tests of this slab with Cl, CO and an adatom, a finer k-mesh than the energies' moved an energy of adsorption by up to 0.01 eV (0.9%), a wider cell (where the site was the same) by 0.01 eV (0.9%), and more held layers by 0.04 eV (2.9%), where the percentages are of those energies' mean size.", "method": "Plane-wave PAW DFT in our DFT code. rev-vdW-DF2 made the structures and vibrations, from starts that learned potentials proposed, and r²SCAN+rVV10, optB88-vdW and RPBE are single points on those structures. optB88-vdW is close kin to rev-vdW-DF2, so their agreement shows little, and RPBE has no dispersion, so it binds large fragments too weakly. A star marks what is adsorbed. Each fragment is alone in its cell on a clean face, where a film that grows is crowded and rough. Energies are electronic, with no zero-point energy unless they say so. The slab is Al60Ni30, with its lowest 50 atoms held, in a cell of 1.21 nm² by 25 Å, with a dipole correction. Its k-mesh is 2×2 shifted for structures and 3×3 for energies, which are extrapolated from a Gaussian smearing of 0.2 eV. Each energy had a search for lower electronic states. rev-vdW-DF2's also tested for a magnet, and the other methods have spin only where it found one. Wavenumbers are with the slab held still, so by the reduced mass the stretch of a bond to one of its atoms is too low, by up to about half where that atom is much the lighter. Reactants and products are each at their lowest found, and apart, from runs that aren't among those timed here. Atoms count as bonded within 1.22 times the sum of their covalent radii plus 0.1 Å, and hollows of different stacking aren't told apart.", "search": "The learned potential PET-MAD began 18 scans and 40 guesses with the bonds half made, and refined the lowest, which it also tried at 24 other places. Another learned potential climbed from 32 copies of the lowest tops. DFT tried 4 of the lowest paths, and a lower one may exist. Moves between sites and conformers are taken to be faster than the step. One calculator jumped between all these structures, which is the likely cause of any warning on its trajectory's energy.", "known_errors": ["Against 15 barriers of small molecules on Ru, Rh, Ir and NiAl, derived from measurements (three are those of functionals that match molecular beams, one of them RPBE), the mean absolute error was 0.41 eV (46% of the mean size) in rev-vdW-DF2, 0.50 (55%) in r²SCAN+rVV10, 0.35 (39%) in optB88-vdW and 0.16 (18%) in RPBE. On average rev-vdW-DF2 put the 7 from the gas 0.56 eV (77%) too low, the 5 splittings on the surface 0.29 eV (31%) too low and the 3 recombinations 0.28 eV (22%) too high. In rev-vdW-DF2, 29 differences between them of over 0.2 eV (0.87 on average) were 58% off, and 86% had the right sign. So rev-vdW-DF2 missed our pass mark (0.2 eV and 25%, with differences under 50% off and 85% right in sign). RPBE met it. Trends between faces are barely tested. No measured case had a halogen, a precursor or a large ligand, or was on Mo or a silicide.", "A random 162 steps were searched again on PET-MAD alone, about three times as hard and from another seed. In rev-vdW-DF2 its top was over 0.1 eV lower (about 14% of a typical barrier) in 24, and that much higher in 11. Only 10 of the lower ones were converged saddles that lead to the products, and those were at most 0.5 eV lower.", "As a test of the program alone, VASP made r²SCAN+rVV10 single points on the same structures for 1099 steps of smaller fragments without spin. Its barriers differed from our DFT code's by a mean 0.004 eV (0.6% of their mean size), and by at most 0.03."], "outcome": "The top is a saddle that was converged on DFT's forces, with a negative curvature along its mode. DFT relaxations from its two sides gave the structures before and after it. Those could stop at 0.05 eV/Å, so either may be a shelf and no true minimum.", "top_above_the_reactants_eV": {"rev-vdW-DF2": 1.7, "r²SCAN+rVV10": 1.76, "optB88-vdW": 1.72, "RPBE": 1.9, "range": "0.20 eV, 11% of their mean size (0.06 eV without RPBE)"}, "reaction_energy_eV": {"rev-vdW-DF2": 0.1, "r²SCAN+rVV10": 0.02, "optB88-vdW": 0.02, "RPBE": 0.31, "range": "0.29 eV, 258% of their mean size (0.08 eV without RPBE)", "signs": "too near zero to tell"}, "rates": {"about": "By transition-state theory, at kT/h over the highest in free energy of the top and the two sides, with no tunnelling, diffusion or count of equivalent paths. Where two fragments meet, a constant is per site, and is to be multiplied by both coverages. The adsorbate's atoms vibrate harmonically on a rigid slab, with imaginary modes and those under 50 cm⁻¹ raised to that, which understates the entropy of what is loosely bound.", "°C": [200, 300, 400], "forward": {"rev-vdW-DF2_zero_point_change_to_the_top_eV": -0.24, "rev-vdW-DF2_prefactor_over_the_top_at_300_°C_per_s": "9.1e+12", "log10_rate_constant_per_s": {"rev-vdW-DF2": [-2.6, 0.2, 2.1], "r²SCAN+rVV10": [-3.3, -0.4, 1.7], "optB88-vdW": [-2.9, -0.1, 1.9], "RPBE": [-4.8, -1.6, 0.6], "range": [2.2, 1.8, 1.5], "range_without_RPBE": [0.7, 0.6, 0.4]}}, "backward": {"rev-vdW-DF2_zero_point_change_to_the_top_eV": -0.07, "rev-vdW-DF2_prefactor_over_the_top_at_300_°C_per_s": "1.0e+13", "log10_rate_constant_per_s": {"rev-vdW-DF2": [-3.2, -0.3, 1.7], "r²SCAN+rVV10": [-4.8, -1.6, 0.6], "optB88-vdW": [-4.4, -1.3, 0.9], "RPBE": [-3.2, -0.3, 1.7], "range": [1.6, 1.3, 1.1], "range_without_RPBE": [1.6, 1.3, 1.1]}}}, "in_rev-vdW-DF2": {"apart": {"CHCHNH*": "C to 2 Al; N to 1 Al", "CHCHN*": "C to 2 Al; N to 2 Al", "H*": "H to 1 Al"}, "along_the_path": {"before": {"eV_against_the_top_on_the_structures_mesh": -1.17, "parting_N5–H6_Å": 1.02, "bonded": "C to 2 Al; N to 2 Al"}, "top": {"eV_against_the_top_on_the_structures_mesh": 0.0, "parting_N5–H6_Å": 1.48, "bonded": "C to 2 Al; N to 2 Al; H to 1 Al"}, "after": {"eV_against_the_top_on_the_structures_mesh": -1.47, "parting_N5–H6_Å": 3.53, "bonded": "C to 2 Al; N to 2 Al; H to 1 Al"}}, "at_the_top": {"bonds_to_the_slab_Å": {"C1–Al(s)": [2.08, 2.11], "N5–Al(s)": [1.91, 2.04], "H6–Al(s)": [2.02]}, "own_bonds_Å": {"C1–H2": 1.1, "C1–C3": 1.4, "C3–H4": 1.1, "C3–N5": 1.36}, "bader_charge_e": -2.42, "bader_charges_e": {"C1": -1.07, "H2": 0.01, "C3": 0.43, "H4": 0.04, "N5": -1.64, "H6": -0.19}, "work_function_eV": {"clean": 3.87, "with_it": 3.75}, "largest_move_of_a_slab_atom_Å": 0.34, "wavenumbers_cm-1": "1552i 146 212 280 291 382 419 671 734 782 908 1016 1036 1216 1252 1380 2940 2963", "structure_Å": "C1 0.00 0.00 1.65; H2 -0.07 0.82 2.38; C3 0.57 -1.19 2.12; H4 1.03 -1.24 3.12; N5 0.64 -2.30 1.35; H6 1.62 -3.40 1.46; Al(s) -1.44 0.05 0.14; Al(s) 1.20 0.69 0.05; Al(s) 2.07 -2.19 -0.10; Al(s) -0.63 -2.73 0.00"}}, "run_times": ["a search for a fragment's poses with the learned potential PET-MAD (96 atoms): 528 s on 16 vCPUs (AMD EPYC).", "a search for a step's saddles with the learned potential PET-MAD (96 atoms): 1,091 s on 16 vCPUs (AMD EPYC).", "rev-vdW-DF2 search for a saddle and its ends in our DFT code, with the learned potential PET-MAD choosing the steps, 2 runs (96 atoms): 379 to 1,012 s each on 16 vCPUs (Intel Xeon).", "rev-vdW-DF2 relaxation of a slab in our DFT code (90 atoms): 31 s on 16 vCPUs (AMD EPYC).", "rev-vdW-DF2 single point on a slab in our DFT code, with a search for lower electronic states, 3 runs (90 to 96 atoms): 43 to 650 s each on 16 vCPUs (AMD EPYC, Intel Xeon).", "r²SCAN+rVV10 single point on a slab in our DFT code, with a search for lower electronic states, 2 runs (90 to 96 atoms): 135 to 333 s each on 16 vCPUs (AMD EPYC, Intel Xeon).", "optB88-vdW single point on a slab in our DFT code, with a search for lower electronic states, 2 runs (90 to 96 atoms): 32 to 81 s each on 16 vCPUs (AMD EPYC, Intel Xeon).", "RPBE single point on a slab in our DFT code, with a search for lower electronic states, 2 runs (90 to 96 atoms): 42 to 47 s each on 16 vCPUs (AMD EPYC, Intel Xeon).", "searches for saddles and their ends with a learned potential, and not DFT (96 atoms): 11 s on one shared H100.", "rev-vdW-DF2 force constants of an adsorbate by finite differences in our DFT code (96 atoms): 699 s on 16 vCPUs (Intel Xeon)."]}